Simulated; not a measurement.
{"formula": "ErPdP", "space_group": "Pnma", "property": "electric field gradients and quadrupole couplings", "method": {"name": "r²SCAN", "program": "our DFT code", "known_error": "In our tests on 74 crystals, 83 quadrupole couplings of various elements lay typically 10% from the measured ones, and within 25% four times in five, though small ones can be far off."}, "notes": ["The gradients are for atoms at rest. Vzz is the tensor's principal value of largest size.", "In our tests on five metals of lanthanides with 4f in the core, each relaxed in both codes, our DFT code's and VASP's gradients at atoms other than the lanthanide and Pt differed by up to a quarter, and small ones and their asymmetries by more.", "The remaining notes are on the crystal's structure and ground state.", "Er is calculated as trivalent, with its 4f electrons held in the core, so their moment and levels are left out. Its PAW file is pslibrary's, regenerated with an added f projector that was set by agreement with VASP."], "caution": "The crystal's structure or ground state is in some doubt; see the notes after the results.", "values": {"sites": {"Er": {"Vzz_1e21_V_per_m2": null}, "Pd": {"Vzz_1e21_V_per_m2": null}, "P": {"Vzz_1e21_V_per_m2": 5.03, "asymmetry": 0.34, "Vzz_axis": "at 18° to its shortest bond (to Pd)"}}}, "structure": {"cell": {"a": 6.867, "b": 3.965, "c": 7.685}, "sites": [["Er", "4c", 0.032, 0.25, 0.1887], ["Pd", "4c", 0.1484, 0.25, 0.5616], ["P", "4c", 0.2475, 0.25, 0.8773]], "relaxed_in": "r²SCAN", "starting_structure": "a calculated one from the Materials Project"}, "ground_state": {"method": "r²SCAN", "program": "our DFT code", "energy_above_hull_meV_per_atom": 0, "magnetic_order_without_4f_moments": "none"}, "notes_on_the_results": {"notes": ["In 10²¹ V/m², Vzz comes out as +3.68 (asymmetry 0.42) at Er. That isn't given as a value, since the 4f electrons are frozen as a round shell, which leaves out their own gradient.", "In 10²¹ V/m², Vzz comes out as +2.69 (asymmetry 0.60) at Pd. That isn't given as a value, since it's what is left of large parts that cancel, on which our codes have disagreed.", "By Löwdin's projections, P's p orbital along the axis of Vzz holds 1.24 electrons, and the two across it 1.35 each on average. These counts move charge from anions to cations, so they compare only between sites with like neighbours, and to about 0.03 electron. In our tests an imbalance of under 0.2 electron followed the gradient poorly.", "The remaining notes are on the crystal's structure and ground state.", "Learned potentials relaxed some other structures of this formula and put them higher, and DFT didn't calculate them, so one may still be lower.", "The ground state's bands, in r²SCAN, touch or overlap only slightly, and that functional can close a real gap."]}, "run_times": {"this_property": ["Our DFT code, r²SCAN single point with electric field gradients (12 atoms, 200 k-points): 17 s on 4 vCPUs (AMD EPYC).", "Our DFT code, r²SCAN single point (12 atoms, 200 k-points): 19 s on 4 vCPUs (AMD EPYC).", "Together these used 2.4 vCPU-minutes."]}}